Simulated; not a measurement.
{"formula": "PdCu12Au3", "space_group": "P4/mmm", "property": "Mössbauer parameters", "of": {"nucleus": "197Au"}, "method": {"name": "r²SCAN", "program": "dft", "known_error": "Those of linear gold(I) were 11 to 38% too small, and those of square-planar gold(III) up to 1.9 mm/s off, most of all where the measured one is near zero."}, "notes": ["Spin–orbit coupling is left out, which can move the gradients at and beside Au. In our tests it moved some heavy elements' by next to nothing, and Bi's in Bi₂Se₃ by over half.", "The line was fitted to shifts from −1.47 to +2.45 mm/s, so one outside that range may be further off."], "caution": "Some of these results are doubtful; see the notes after them.", "structure": {"cell": {"a": 3.728, "c": 14.793}, "sites": [["Pd", "1a", 0, 0, 0], ["Cu", "1c", 0.5, 0.5, 0], ["Cu", "1d", 0.5, 0.5, 0.5], ["Cu", "2h", 0.5, 0.5, 0.2468], ["Cu", "4i", 0, 0.5, 0.1213], ["Cu", "4i", 0, 0.5, 0.3736], ["Au", "1b", 0, 0, 0.5], ["Au", "2g", 0, 0, 0.2475]], "relaxed_in": "r²SCAN", "starting_structure": "a calculated one from the Alexandria database"}, "values": {"sites": {"Au1": {"isomer_shift_mm_per_s": null, "quadrupole_splitting_mm_per_s": -0.08, "Vzz_1e21_V_per_m2": -0.74, "asymmetry": 0, "Vzz_axis": "along c"}, "Au2": {"isomer_shift_mm_per_s": null, "quadrupole_splitting_mm_per_s": -0.07, "Vzz_1e21_V_per_m2": -0.7, "asymmetry": 0, "Vzz_axis": "along c"}}}, "ground_state": {"method": "r²SCAN", "program": "dft", "energy_above_hull_meV_per_atom": 0, "magnetic_order": "none"}, "notes_on_the_results": {"notes": ["The parameters are for atoms at rest. Velocities are for the γ ray of 77.3 keV. The splitting has the sign of eQVzz, for the ground level's tabulated quadrupole moment Q of +547 mb (Stone, IAEA, INDC(NDS)-0833, 2021). A site's number counts its element's sites in the structure's order.", "At Au1 the isomer shift comes out as +2.66 mm/s.", "At Au1, a coarser mesh of k-points changes the quadrupole splitting by 0.02 mm/s.", "At Au2 the isomer shift comes out as +2.62 mm/s.", "At Au2, a coarser mesh of k-points changes the quadrupole splitting by 0.01 mm/s.", "By Löwdin's projections in the DFT code, Au1's d orbitals hold 9.73 electrons, and dxy + dx²−y² − (dxz + dyz)/2 − dz² is 0.00, with z along the axis of Vzz; Au2's d orbitals hold 9.73 electrons, and dxy + dx²−y² − (dxz + dyz)/2 − dz² is 0.00, with z along the axis of Vzz. These counts move charge from anions to cations, so they compare only between sites with like neighbours, and to about 0.03 electron. A positive imbalance makes Vzz more positive, but uneven p orbitals, which aren't counted, often outweigh it.", "The isomer shift is against a source in Pt, from the density at the nucleus by a straight line that is fitted to the measured shifts of 12 sites. It misses those by nearly a fifth of their range, so the shift isn't given as a value."]}, "run_times": {"this_property": ["r²SCAN single point with electric field gradients (16 atoms, 864 k-points): 56 s on 4 vCPUs (Intel Xeon).", "r²SCAN single point with electric field gradients on a coarser k-mesh as a check (16 atoms, 484 k-points): 62 s on 4 vCPUs (Intel Xeon).", "r²SCAN single point (16 atoms, 972 k-points): 31 s on 16 vCPUs (AMD EPYC).", "Together these used 16 vCPU-minutes."]}}